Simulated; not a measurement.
{"formula": "CaSc3Zn4", "space_group": "P4/mmm", "property": "Bader charges", "method": {"name": "r²SCAN, with Bader's analysis of the density", "program": "our DFT code", "known_error": "In our tests on over 100 crystals, our DFT code's and VASP's mean charges of an element differed by 0.01 e in the median, and by about 0.3 e at most, in perchlorates, where our DFT code's match a calculation with all the electrons."}, "notes": ["Sites are numbered by element in the order of the structure's list, and are given only where an element's atoms differ by 0.05 e or more.", "A Bader charge is not an oxidation state: in a salt it's usually smaller, and in an alloy it also counts how the atoms share the space.", "Our own script averages the atoms' charges, and gives any maximum of the density on a bond between two like atoms of a non-metal or metalloid to those atoms.", "Electrons between the atoms, as in an electride, count as an atom's unless the density has a maximum there."], "structure": {"cell": {"a": 4.824, "c": 6.757}, "sites": [["Ca", "1a", 0, 0, 0], ["Sc", "1b", 0, 0, 0.5], ["Sc", "1c", 0.5, 0.5, 0], ["Sc", "1d", 0.5, 0.5, 0.5], ["Zn", "4i", 0, 0.5, 0.2705]], "relaxed_in": "r²SCAN", "starting_structure": "a calculated one from the Alexandria database"}, "values": {"mean_charges_e": {"Ca": 1.28, "Sc": 1.43, "Zn": -1.39}, "charges_of_unlike_sites_e": {"Sc1": 1.43, "Sc2": 1.41, "Sc3": 1.46}, "mean_basin_volumes_Å3": {"Ca": 13.6, "Sc": 12.9, "Zn": 26.2}}, "ground_state": {"method": "r²SCAN", "program": "our DFT code", "energy_above_hull_meV_per_atom": 40, "magnetic_order": "none"}, "run_times": {"this_property": ["Our DFT code, r²SCAN single point with Bader charges (8 atoms, 500 k-points): 17 s on 4 vCPUs (AMD EPYC)."]}}